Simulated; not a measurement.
{"formula": "C10H9Cl4N3Pt", "space_group": "P2_1/m", "property": "electric field gradients and quadrupole couplings", "method": {"name": "r²SCAN+rVV10", "program": "dft", "known_error": "In our tests on 74 crystals, 83 quadrupole couplings of various elements lay typically 10% from the measured ones, and within 25% four times in five, though small ones can be far off."}, "notes": ["The gradients are for atoms at rest. Vzz is the tensor's principal value of largest size. A coupling is the size of eQVzz/h, for the isotope's tabulated quadrupole moment Q (Stone, IAEA, INDC(NDS)-0833, 2021). A site's number counts its element's sites in the structure's order.", "Spin–orbit coupling is left out, which can move the gradients at and beside Pt. In our tests it moved some heavy elements' by next to nothing, and Bi's in Bi₂Se₃ by over half.", "Our tests had no ²H, and no ¹⁴N in a molecule. Where water or a CH₃, NH₃ or NH₄ group turns, a measured coupling is an average, and can be far smaller."], "caution": "The crystal's structure or ground state is in some doubt; see the notes after the results.", "values": {"sites": {"Pt": {"Vzz_1e21_V_per_m2": null}, "C1": {"Vzz_1e21_V_per_m2": -2.24, "asymmetry": 0.36}, "C2": {"Vzz_1e21_V_per_m2": -3.43, "asymmetry": 0.62}, "C3": {"Vzz_1e21_V_per_m2": 2.22, "asymmetry": 0.65}, "C4": {"Vzz_1e21_V_per_m2": 4.22, "asymmetry": 0.11}, "C5": {"Vzz_1e21_V_per_m2": 2.62, "asymmetry": 0.15}, "N1": {"Vzz_1e21_V_per_m2": -8.61, "asymmetry": 0.36, "isotope": "14N", "quadrupole_coupling_size_MHz": 4.26, "highest_NQR_line_MHz": 3.58}, "N2": {"Vzz_1e21_V_per_m2": 2.68, "asymmetry": 0.79, "isotope": "14N", "quadrupole_coupling_size_MHz": 1.32, "highest_NQR_line_MHz": 1.25}, "H1": {"Vzz_1e21_V_per_m2": 3.23, "asymmetry": 0.23, "isotope": "2H", "quadrupole_coupling_size_MHz": 0.223, "highest_NQR_line_MHz": 0.181}, "H2": {"Vzz_1e21_V_per_m2": 2.82, "asymmetry": 0.1, "isotope": "2H", "quadrupole_coupling_size_MHz": 0.195, "highest_NQR_line_MHz": 0.151}, "H3": {"Vzz_1e21_V_per_m2": 2.8, "asymmetry": 0.1, "isotope": "2H", "quadrupole_coupling_size_MHz": 0.194, "highest_NQR_line_MHz": 0.15}, "H4": {"Vzz_1e21_V_per_m2": 2.76, "asymmetry": 0.02, "isotope": "2H", "quadrupole_coupling_size_MHz": 0.19, "highest_NQR_line_MHz": 0.144}, "H5": {"Vzz_1e21_V_per_m2": 2.82, "asymmetry": 0.06, "isotope": "2H", "quadrupole_coupling_size_MHz": 0.195, "highest_NQR_line_MHz": 0.149}, "Cl1": {"Vzz_1e21_V_per_m2": 27.0, "asymmetry": 0.02, "Vzz_axis": "towards a neighbouring Pt", "isotope": "35Cl", "quadrupole_coupling_size_MHz": 53.4, "highest_NQR_line_MHz": 26.7}, "Cl2": {"Vzz_1e21_V_per_m2": 29.7, "asymmetry": 0.04, "Vzz_axis": "towards a neighbouring Pt", "isotope": "35Cl", "quadrupole_coupling_size_MHz": 58.6, "highest_NQR_line_MHz": 29.3}, "Cl3": {"Vzz_1e21_V_per_m2": 27.9, "asymmetry": 0.03, "Vzz_axis": "towards a neighbouring Pt", "isotope": "35Cl", "quadrupole_coupling_size_MHz": 55.0, "highest_NQR_line_MHz": 27.5}}}, "structure": {"cell": {"a": 6.574, "b": 13.95, "c": 7.612, "beta": 114.47}, "sites": [["Pt", "2e", 0.0195, 0.25, 0.3183], ["C", "4f", 0.1766, 0.1617, 0.0424], ["C", "4f", 0.2296, 0.0639, 0.3068], ["C", "4f", 0.2292, 0.0852, 0.9503], ["C", "4f", 0.2834, 0.5023, 0.0412], ["C", "4f", 0.292, 0.5125, 0.2263], ["N", "2e", 0.1373, 0.25, 0.9551], ["N", "4f", 0.1648, 0.1484, 0.2131], ["H", "2e", 0.1468, 0.25, 0.825], ["H", "4f", 0.2209, 0.0593, 0.4452], ["H", "4f", 0.2274, 0.0971, 0.809], ["H", "4f", 0.3201, 0.5625, 0.9693], ["H", "4f", 0.3378, 0.5798, 0.3039], ["Cl", "2e", 0.3377, 0.25, 0.6078], ["Cl", "2e", 0.7007, 0.25, 0.0287], ["Cl", "4f", 0.1492, 0.6341, 0.5667]], "relaxed_in": "r²SCAN+rVV10", "starting_structure": "a measured one from the Crystallography Open Database"}, "ground_state": {"method": "r²SCAN+rVV10", "program": "dft", "energy_above_hull_meV_per_atom": 223, "magnetic_order": "none"}, "notes_on_the_results": {"notes": ["In 10²¹ V/m², Vzz comes out as +6.1 (asymmetry 0.38) at Pt. That isn't given as a value, since it's what is left of large parts that cancel, on which our codes have disagreed.", "By Löwdin's projections, Cl1's p orbital along the axis of Vzz holds 1.51 electrons, and the two across it 1.96 each on average; Cl2's p orbital along the axis of Vzz holds 1.49 electrons, and the two across it 1.97 each on average; Cl3's p orbital along the axis of Vzz holds 1.52 electrons, and the two across it 1.97 each on average. These counts move charge from anions to cations, so they compare only between sites with like neighbours, and to about 0.03 electron. In our tests such counts followed large changes of a gradient, but not always those of about 10%.", "The remaining notes are on the crystal's structure and ground state.", "In our tests on crystals of molecules, so narrow a gap in r²SCAN+rVV10 was typically 25 to 40% narrower than HSE06's."]}, "run_times": {"this_property": ["r²SCAN+rVV10 single point with electric field gradients (54 atoms, 60 k-points): 24 s on 16 vCPUs (AMD EPYC).", "r²SCAN+rVV10 single point (54 atoms, 60 k-points): 31 s on 16 vCPUs (AMD EPYC).", "Together these used 15 vCPU-minutes."]}}